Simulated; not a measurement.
{"formula": "Sr3Al4Ge2", "space_group": "P-62m", "property": "Bader charges", "method": {"name": "r²SCAN, with Bader's analysis of the density", "program": "our DFT code", "known_error": "In our tests on over 100 crystals, our DFT code's and VASP's mean charges of an element differed by 0.01 e in the median, and by about 0.3 e at most, in perchlorates, where our DFT code's match a calculation with all the electrons."}, "notes": ["Sites are numbered by element in the order of the structure's list, and are given only where an element's atoms differ by 0.05 e or more.", "A Bader charge is not an oxidation state: in a salt it's usually smaller, and in an alloy it also counts how the atoms share the space.", "Our own script averages the atoms' charges, and gives any maximum of the density on a bond between two like atoms of a non-metal or metalloid to those atoms.", "Electrons between the atoms, as in an electride, count as an atom's unless the density has a maximum there."], "values": {"mean_charges_e": {"Sr": 1.29, "Al": -0.11, "Ge": -1.7}, "charges_of_unlike_sites_e": {"Al1": -0.62, "Al2": 0.05}, "mean_basin_volumes_Å3": {"Sr": 19.2, "Al": 22.8, "Ge": 33.9}}, "structure": {"cell": {"a": 7.282, "c": 4.711}, "sites": [["Sr", "3f", 0.4273, 0, 0], ["Al", "1a", 0, 0, 0], ["Al", "3g", 0.7686, 0, 0.5], ["Ge", "2d", "1/3", "2/3", 0.5]], "relaxed_in": "r²SCAN", "starting_structure": "a calculated one from the Alexandria database"}, "ground_state": {"method": "r²SCAN", "program": "our DFT code", "energy_above_hull_meV_per_atom": 94, "magnetic_order": "none"}, "run_times": {"this_property": ["Our DFT code, r²SCAN single point with Bader charges (9 atoms, 539 k-points): 23 s on 4 vCPUs (AMD EPYC)."]}}